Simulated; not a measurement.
{"reaction": "PH2(CF3) → PH2 + CF3", "what": "Loss of CF3 from (trifluoromethyl)phosphine as a radical, in the gas", "ligands": {"CF3": "trifluoromethyl"}, "about": "Each species is calculated as one uncharged molecule in vacuum, in its lowest form found, whatever its form in a real solid, liquid or vapour. Molecules are chosen to fill series, and some have never been made.", "series": ["Loss of CF3 from MH2(CF3) as a radical, in the gas", "Loss of X from PH2X as a radical, in the gas", "Loss of CF3 from P(CF3)Z2 as a radical, in the gas"], "method": {"program": "The DFT code, in Gaussian basis sets, with all electrons and scalar relativity (X2C).", "structures": "Shapes, conformers and spins were searched with the learned potential OrbMol-v2. The lowest few of each spin were then relaxed in PBE0-D3(BJ), which also gave the harmonic vibrations. That used x2c-TZVPPall on C and H, and the energies' basis on other atoms.", "energies": "Single points on those structures, each with a search for lower electronic states, in x2c-TZVPPall (quadruple zeta from K on) with added diffuse functions, and with no counterpoise correction. Open shells are unrestricted, and so is a singlet where that lowers it. Each species has the spin that is lowest in ωB97M-V, which is the main method. ωB97M(2) is a double hybrid.", "CCSD(T)": "On restricted Hartree–Fock orbitals, in x2c-TZVPPall, plus MP2's change on going to x2c-QZVPPall with added diffuse functions. Hf to Hg instead have cc-pwCVTZ-PP and cc-pwCVQZ-PP, with core potentials. The valence is correlated, with any shells just under it, and the rest is frozen. It isn't extrapolated to a complete basis.", "thermal_terms": "An ideal gas at 1 bar, of rigid rotors with PBE0-D3(BJ)'s unscaled harmonic vibrations. The entropy of modes under about 100 cm⁻¹ is damped by Grimme's formula. Only one conformer counts, so entropies and free energies of floppy molecules are rough. All the methods share these terms, and the spin–orbit shift.", "charges_and_bond_orders": "Intrinsic charges and spin populations come from the DFT code's own form of intrinsic atomic orbitals, and bond orders are Wiberg–Mayer indices in similar orbitals.", "spin_orbit_coupling": "Only degenerate radicals' first-order lowering is counted, from their PBE0 orbitals, or for a free atom from the DFT code's built-in PBE atom."}, "check_against_measurements": "On 36 measured main-group bond enthalpies (nearly all to H, halogens or alkyls, and none of them to Ga or In), ωB97M-V is off by a mean of 10 kJ/mol (3.1%), and passes the marks that were set beforehand. Its changes between like molecules are 18% off, and 40 of the 40 clear ones have the right sign. The other methods' mean errors are PBE0-D3(BJ) 4.7% on 39, r²SCAN-D4 5.4% on 39, ωB97M(2) 3.3%, CCSD(T) 3.3% on 38. Cases that the two ωB97M functionals were probably fitted to don't count for those.", "check_of_the_search": "Of 139 random reactions that were searched again, with 2.5 times the effort and other random starts, 0 of 263 species and 2 of 32 saddles came out over 4 kJ/mol lower. The largest fall in a barrier was 41 kJ/mol (13%). The reaction enthalpies moved by a mean of 0.1 kJ/mol (0.04%). That leaves out 1 whose repeat hadn't ended.", "products_less_reactants": {"enthalpy_at_298_K_kJ_per_mol": {"ωB97M-V": 311.5, "PBE0-D3(BJ)": 288.1, "r²SCAN-D4": 277.9, "ωB97M(2)": 307.6, "CCSD(T)": 299.6}, "agreement": "The 5 values agree on its sign. They span 34 kJ/mol, or 11% of ωB97M-V's.", "its_parts_kJ_per_mol": {"ωB97M-V electronic energy": 323.2, "spin–orbit shift": 0.0, "PBE0-D3(BJ) zero-point energy": -16.6, "heating to 298 K": 4.8}, "PBE0-D3(BJ)_entropy_at_298_K_J_per_mol_K": 165, "ωB97M-V_Gibbs_energy_at_1_bar_kJ_per_mol": {"298 K": 262, "500 K": 229, "700 K": 197}, "D3(BJ)_dispersion's_part_of_PBE0's_value_kJ_per_mol": 5.3}, "the_broken_bond_in_PBE0-D3(BJ)": {"ligand": "CF3", "distances_Å": {"P–C": 1.882}, "bond_order": 0.94, "relaxed_force_constant_N_per_m": 268, "ligand's_intrinsic_charge_e": -0.19, "ligand's_Bader_charge_e": -0.58, "electronic_energy_to_part_the_unrelaxed_fragments_kJ_per_mol": 316, "their_relaxation_afterwards_kJ_per_mol": {"the rest": 0, "the ligand": -16}}, "ceilings_on_the_rate": {"method": "A rough ceiling, as no path was searched: the equilibrium constant, times the rate at which the two products would rejoin if every collision of hard spheres 5 Å across did so, and at most kT/h. A barrier to rejoining, a change of spin or the need to line up makes the real rate lower, perhaps by powers of ten. It's the forward rate alone, in the high-pressure limit, so a small molecule at a reactor's pressure can be far slower, and a surface far faster. The rates aren't checked against measurements, and an error of 10 kJ/mol changes one 8-fold at 300 °C. The methods share their entropies, whose error can be tenfold too, and isn't in the spread.", "200 °C": {"log10_of_the_rate_per_s": {"ωB97M-V": -15.9, "PBE0-D3(BJ)": -13.3, "r²SCAN-D4": -12.2, "ωB97M(2)": -15.4, "CCSD(T)": -14.6}, "spread_across_methods_in_powers_of_ten": 3.7, "in_ωB97M-V": {"set_by": "the products' parting", "ΔH_kJ_per_mol": 311, "log10_of_the_prefactor_of_exp(−ΔH/RT)_per_s": 18.4}}, "300 °C": {"log10_of_the_rate_per_s": {"ωB97M-V": -9.9, "PBE0-D3(BJ)": -7.8, "r²SCAN-D4": -6.9, "ωB97M(2)": -9.6, "CCSD(T)": -8.8}, "spread_across_methods_in_powers_of_ten": 3.1, "in_ωB97M-V": {"set_by": "the products' parting", "ΔH_kJ_per_mol": 310, "log10_of_the_prefactor_of_exp(−ΔH/RT)_per_s": 18.3}}, "400 °C": {"log10_of_the_rate_per_s": {"ωB97M-V": -5.8, "PBE0-D3(BJ)": -4.0, "r²SCAN-D4": -3.2, "ωB97M(2)": -5.5, "CCSD(T)": -4.8}, "spread_across_methods_in_powers_of_ten": 2.6, "in_ωB97M-V": {"set_by": "the products' parting", "ΔH_kJ_per_mol": 309, "log10_of_the_prefactor_of_exp(−ΔH/RT)_per_s": 18.2}}}, "species": [{"species": "PH2(CF3)", "name": "(trifluoromethyl)phosphine", "formula": "CH2F3P", "spin": "singlet", "starts_relaxed": {"by the learned potential": 24, "by DFT, until clearly higher": 4}, "in_PBE0-D3(BJ)": {"bonds_to_the_centre": [{"ligand": "H", "count": 2, "distances_Å": {"P–H": 1.417}, "bond_order": 0.98, "relaxed_force_constant_N_per_m": 338, "ligand's_intrinsic_charge_e": 0.02}, {"ligand": "CF3", "count": 1, "distances_Å": {"P–C": 1.882}, "bond_order": 0.94, "relaxed_force_constant_N_per_m": 268, "ligand's_intrinsic_charge_e": -0.19}], "angles_degrees": {"C–P–H": [93], "H–P–H": [94]}, "centre's_charge_e": {"intrinsic": 0.16, "Bader": 1.55}, "dipole_moment_D": 1.83, "highest_filled_level_eV": -8.53, "orbital_gap_eV": 8.02, "zero_point_energy_kJ_per_mol": 84.2, "entropy_at_298_K_J_per_mol_K": 312, "strongest_harmonic_infrared_bands_[cm⁻¹,km/mol]": [[818, 37], [844, 40], [1168, 471], [1193, 217], [2432, 30]], "atoms_Å": "P 0.000 0.000 0.000; H -0.240 -0.806 1.141; H -0.066 1.211 0.733; F 2.287 -1.343 -0.193; C 1.869 -0.124 0.180; F 2.329 0.087 1.419; F 2.468 0.770 -0.620"}}, {"species": "PH2", "name": "phosphorus dihydride", "formula": "H2P", "spin": "doublet", "⟨S²⟩_in_ωB97M-V": 0.753, "starts_relaxed": {"by the learned potential": 8, "by DFT, until clearly higher": 3}, "in_PBE0-D3(BJ)": {"bonds_to_the_centre": [{"ligand": "H", "count": 2, "distances_Å": {"P–H": 1.423}, "bond_order": 1.0, "relaxed_force_constant_N_per_m": 329, "ligand's_intrinsic_charge_e": 0.01}], "angles_degrees": {"H–P–H": [91]}, "centre's_charge_e": {"intrinsic": -0.02, "Bader": 1.03}, "centre's_intrinsic_spin_population": 1.05, "dipole_moment_D": 0.58, "highest_filled_level_eV": -7.24, "orbital_gap_eV": 4.13, "zero_point_energy_kJ_per_mol": 35.3, "entropy_at_298_K_J_per_mol_K": 213, "strongest_harmonic_infrared_bands_[cm⁻¹,km/mol]": [[1116, 17], [2388, 48], [2398, 57]], "atoms_Å": "P 0.000 0.000 0.000; H -0.328 -0.285 1.355; H 1.155 -0.830 0.067"}}, {"species": "CF3", "name": "trifluoromethyl radical", "formula": "CF3", "smiles": "F[C](F)F", "spin": "doublet", "⟨S²⟩_in_ωB97M-V": 0.752}], "run_times": ["search over shapes, conformers and spins, with the learned potential OrbMol-v2, 3 runs (3 to 7 atoms): 6 to 19 s each on 4 vCPUs (AMD EPYC).", "PBE0-D3(BJ) relaxations and vibrations, in the DFT code, 3 runs (3 to 7 atoms): 12 to 84 s each on 4 vCPUs (AMD EPYC).", "single points in four functionals, with PBE0's charges and bond orders, in the DFT code, 3 runs (3 to 7 atoms): 10 to 39 s each on 4 vCPUs (AMD EPYC).", "CCSD(T) in a triple-zeta basis, and MP2 in a quadruple-zeta one, in the DFT code (7 atoms): 28 s on 8 vCPUs (AMD EPYC).", "CCSD(T) in a triple-zeta basis, and MP2 in a quadruple-zeta one, in the DFT code, 2 runs (3 to 4 atoms): 4 to 17 s each on 4 vCPUs (AMD EPYC).", "PBE0-D3(BJ) single points of the two unrelaxed fragments, in the DFT code (3 atoms): 6 s on 4 vCPUs (AMD EPYC)."]}